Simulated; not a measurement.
{"material": "P6/mmm TaB₂(10-12) on P4/mmm TaRu(101)", "family": "joints between two conductors", "design": {"substrate": "TaRu", "film": "TaB2", "fit": 1}, "method": "One abrupt interface between two stoichiometric slabs in vacuum, at 0 K, with the film strained to the substrate. Indices are on the axes of each space group's standard setting. Each crystal was relaxed beforehand in r²SCAN+rVV10 in VASP. The learned potential PET-MAD ranked its faces and endings, and with D3 chose the arrangement, and but for magnetic metals and some other magnets set the film's thinning and inner displacements and each slab's far face, which DFT holds as they are. r²SCAN+rVV10 in our DFT code (PAW, 480 eV, dipole correction) relaxed up to 6 Å on each side of the interface, and the same atoms of each slab alone, for up to three pairs of endings. The values are those of the pair with the highest work of separation less the cost of its two cuts, which is the potential's less what the bare slabs gain in DFT.", "check_against_measurements": {"summary": "The works were compared with published values for 30 pairs. The 6 pairs of solid elements, whose values rest on estimated surface energies, were 0.27 J/m² off (root mean square), but the 24 of a metal on a carbide, nitride or boride, mostly measured as liquid drops and then raised by 28% (the median by which the solid metals' calculated surface energies exceed their liquids' measured surface tensions), were 1.3 J/m² too high on average, and their differences hardly beat predicting none (1.15 against 1.26 J/m²). The work functions of 41 faces, nearly all of elements, were 0.31 eV off, and 0.11 eV too low on average. Works between other compounds, and the distance, are unchecked. About a fifth of the library was added after this comparison: most of its magnets, ordered alloys and semimetals, every crystal of over 24 atoms, and those with Pr, Nd or a noble gas.", "properties": {"work of separation": {"bar": "missed, with an error in a change of 1.18 J/m², against a bar of 0.45 and 1.44 for predicting no change", "least_change_taken_as_resolved": "1.45 J/m²"}, "contact potential": {"bar": "missed, with an error in a change of 0.41 eV, against a bar of 0.30 and 0.82 for predicting no change", "least_change_taken_as_resolved": "0.45 eV"}}}, "warnings": ["Nothing tests how far the two crystals would react in time, or whether this interface could be grown. Other faces, endings or oxygen contents can give very different values."], "substrate": {"formula": "TaRu", "space_group": "P4/mmm", "lattice_lengths_A": [3.042, 3.042, 3.378], "face": "(101)", "cells_in_the_ending": 1, "outer_planes_before_relaxing": "TaRu, TaRu at 2.3 Å", "on_the_relaxed_bare_face": "each element's outermost atom lies at a depth of 0.0 Å for Ta and 0.2 Å for Ru", "bare_work_function_eV": 4.71}, "film": {"formula": "TaB2", "space_group": "P6/mmm", "lattice_lengths_A": [3.082, 3.082, 3.31], "face": "(10-12)", "cells_in_the_ending": 1, "outer_planes_before_relaxing": "B, B at 0.5 Å, Ta at 0.9 Å, B at 1.4 Å", "on_the_relaxed_bare_face": "each element's outermost atom lies at a depth of 0.0 Å for B and 0.9 Å for Ta", "note": "The lattice lengths are the unstrained crystal's, and the bare levels the strained film's.", "bare_work_function_eV": 5.05}, "fit": "3 cells of TaB₂(10-12) on 4 of TaRu(101), with [10-1-1] along [010], in 55.3 Å² and 120 atoms; the film is strained by −1.7% and −3.1% in the plane and +1.2% along its normal", "values": {"work_of_separation_J_per_m2": 4.25, "shortest_distance_across_A": 2.12, "contact_potential_eV": 0.34}, "standard_errors": {}, "definitions": {"work_of_separation_J_per_m2": "The energy to part the interface into two relaxed slabs, with the film still strained.", "shortest_distance_across_A": "The shortest distance between an atom of the substrate and one of the film.", "contact_potential_eV": "The film's work function less the substrate's, on the bare faces that join."}, "search": ["the learned potential PET-MAD, with D3's dispersion, relaxed 32 placings of 2 pairs of endings, and has a work of separation of 4.91 J/m² for this one", "TaRu ends, before relaxing and in one cell of its face, in TaRu, TaRu at 2.3 Å", "TaB₂ ends, before relaxing and in one cell of its face, in B, B at 0.5 Å, Ta at 0.9 Å, B at 1.4 Å"], "other_endings": ["in the same DFT with TaB₂ ending in Ta, B at 0.5 Å, B at 0.9 Å, Ta at 1.4 Å, which ranks 0.18 J/m² behind: contact potential −0.54 eV and work of separation 4.05 J/m², with a bare work function of 4.16 eV for TaB₂ and B–Ru nearest across (its joined cell's furthest atom, of Ru, moved 0.69 Å)"], "bonding": "shortest distance across 2.12 Å (B–Ta, the film's atom first); contacts within 1.17 times their covalent radii and 0.7 Å of both atoms' shortest: B–Ta 21.7 per nm² at 2.12–2.57 Å, B–Ru 9.0 per nm² at 2.20–2.68 Å, Ta–Ta 3.6 per nm² at 2.82–3.08 Å, Ta–Ru 5.4 per nm² at 2.86–3.49 Å", "structure": {"cell_A": [[6.084, 0.0, 0.0], [0.0, 9.092, 0.0], [0.0, 0.0, 38.4]], "symbols": "Ta Ru Ta Ru Ta Ru Ta Ru Ta Ru Ta Ru Ta Ru Ta Ru Ta Ru Ta Ru Ta Ru Ta Ru Ta Ru Ta Ru Ta Ru Ta Ru Ta Ru Ta Ru Ta Ru Ta Ru Ta Ru Ta Ru Ta Ru Ta Ru Ta B B Ta B B Ta B B Ta B B Ta B B Ta B B Ta B B Ta B B Ta B B Ta B B Ta B B Ta B B Ta B B Ta B B Ta B B Ta B B Ta B B Ta B B Ta B B Ta B B Ta B B Ta B B Ta B B Ta B B", "substrate_atoms": 48, "positions_from_the_learned_potential_A": [[0.0, 3.04, 7.44], [1.52, 0.77, 7.65], [0.0, 0.76, 9.69], [1.52, 3.04, 9.7], [0.0, 2.99, 11.97], [1.52, 0.71, 11.97], [0.0, 0.69, 14.2], [1.51, 2.96, 14.22], [6.06, 2.94, 16.49], [1.49, 0.68, 16.47], [0.21, 0.67, 19.71], [1.51, 2.9, 18.48], [0.0, 7.58, 7.44], [1.52, 5.32, 7.65], [0.0, 5.31, 9.69], [1.52, 7.59, 9.7], [0.0, 7.53, 11.97], [1.52, 5.26, 11.97], [0.0, 5.23, 14.18], [1.51, 7.51, 14.22], [6.06, 7.52, 16.5], [1.49, 5.22, 16.43], [0.06, 5.22, 18.96], [1.52, 7.54, 18.48], [3.04, 3.04, 7.44], [4.57, 0.77, 7.65], [3.04, 0.76, 9.69], [4.56, 3.04, 9.7], [3.04, 2.99, 11.97], [4.56, 0.71, 11.97], [3.04, 0.69, 14.24], [4.57, 2.96, 14.21], [3.05, 2.94, 16.45], [4.61, 0.68, 16.48], [3.22, 0.68, 18.67], [4.57, 3.02, 18.64], [3.04, 7.58, 7.44], [4.57, 5.32, 7.65], [3.04, 5.31, 9.69], [4.56, 7.59, 9.7], [3.04, 7.53, 11.97], [4.56, 5.26, 11.97], [3.04, 5.23, 14.22], [4.57, 7.51, 14.21], [3.06, 7.51, 16.44], [4.61, 5.22, 16.43], [3.0, 5.22, 18.6], [4.58, 7.42, 18.63], [0.94, 6.73, 30.96], [4.68, 6.73, 30.61], [5.38, 5.21, 30.43], [3.17, 5.21, 29.63], [0.81, 5.21, 29.23], [1.57, 3.7, 28.76], [5.36, 6.73, 28.27], [3.05, 6.73, 27.8], [3.79, 5.21, 27.33], [1.47, 5.21, 26.89], [5.25, 5.21, 26.4], [5.97, 3.7, 25.92], [3.65, 6.72, 25.44], [1.33, 6.72, 24.98], [2.06, 5.21, 24.5], [5.84, 5.21, 24.01], [3.53, 5.21, 23.55], [4.27, 3.71, 23.08], [1.94, 6.72, 22.6], [5.72, 6.73, 22.06], [0.34, 5.21, 21.48], [4.13, 5.21, 21.2], [1.82, 5.21, 20.68], [2.58, 3.67, 20.27], [0.94, 0.67, 30.96], [4.68, 0.67, 30.61], [5.38, 8.24, 30.43], [3.17, 8.24, 29.63], [0.81, 8.24, 29.23], [1.57, 6.73, 28.76], [5.36, 0.67, 28.27], [3.05, 0.67, 27.8], [3.79, 8.24, 27.33], [1.47, 8.24, 26.89], [5.25, 8.24, 26.4], [5.97, 6.73, 25.92], [3.64, 0.67, 25.45], [1.33, 0.67, 25.01], [2.06, 8.24, 24.52], [5.83, 8.23, 24.02], [3.51, 8.23, 23.57], [4.27, 6.72, 23.08], [1.92, 0.67, 22.71], [5.73, 0.67, 22.12], [0.35, 8.24, 21.62], [4.13, 8.27, 21.29], [1.79, 8.24, 20.64], [2.57, 6.75, 20.27], [0.94, 3.7, 30.96], [4.68, 3.7, 30.61], [5.38, 2.18, 30.43], [3.17, 2.18, 29.63], [0.81, 2.18, 29.23], [1.57, 0.67, 28.76], [5.36, 3.7, 28.27], [3.05, 3.7, 27.8], [3.79, 2.18, 27.33], [1.47, 2.18, 26.89], [5.25, 2.18, 26.4], [5.97, 0.67, 25.92], [3.65, 3.7, 25.44], [1.33, 3.7, 24.98], [2.06, 2.19, 24.52], [5.83, 2.19, 24.02], [3.51, 2.19, 23.57], [4.26, 0.67, 23.12], [1.94, 3.7, 22.6], [5.72, 3.7, 22.06], [0.35, 2.19, 21.62], [4.13, 2.15, 21.29], [1.79, 2.19, 20.63], [2.52, 0.67, 20.65]], "relaxed_positions_A": [[0.0, 3.04, 7.44], [1.52, 0.77, 7.65], [0.0, 0.76, 9.69], [1.52, 3.04, 9.7], [0.0, 2.99, 11.97], [1.52, 0.71, 11.97], [-0.0, 0.25, 14.18], [1.51, 2.49, 14.35], [6.07, 2.45, 16.53], [1.49, 0.21, 16.5], [0.18, 0.26, 19.75], [1.52, 2.44, 18.56], [0.0, 7.58, 7.44], [1.52, 5.32, 7.65], [0.0, 5.31, 9.69], [1.52, 7.59, 9.7], [0.0, 7.53, 11.97], [1.52, 5.26, 11.97], [-0.01, 4.79, 14.18], [1.51, 7.02, 14.36], [6.06, 7.05, 16.52], [1.49, 4.74, 16.49], [0.03, 4.76, 18.97], [1.5, 7.1, 18.55], [3.04, 3.04, 7.44], [4.57, 0.77, 7.65], [3.04, 0.76, 9.69], [4.56, 3.04, 9.7], [3.04, 2.99, 11.97], [4.56, 0.71, 11.97], [3.03, 0.24, 14.22], [4.57, 2.49, 14.34], [3.05, 2.46, 16.48], [4.59, 0.19, 16.49], [3.22, 0.21, 18.69], [4.58, 2.56, 18.65], [3.04, 7.58, 7.44], [4.57, 5.32, 7.65], [3.04, 5.31, 9.69], [4.56, 7.59, 9.7], [3.04, 7.53, 11.97], [4.56, 5.26, 11.97], [3.04, 4.79, 14.2], [4.57, 7.03, 14.34], [3.04, 7.04, 16.48], [4.59, 4.75, 16.48], [2.99, 4.77, 18.66], [4.55, 6.96, 18.68], [0.81, 6.34, 31.05], [4.56, 6.34, 30.7], [5.25, 4.83, 30.52], [3.04, 4.83, 29.72], [0.68, 4.83, 29.32], [1.44, 3.31, 28.85], [5.23, 6.34, 28.36], [2.92, 6.34, 27.89], [3.66, 4.83, 27.42], [1.34, 4.83, 26.98], [5.12, 4.83, 26.49], [5.84, 3.31, 26.02], [3.53, 6.34, 25.51], [1.22, 6.34, 25.06], [1.96, 4.83, 24.57], [5.73, 4.83, 24.11], [3.43, 4.83, 23.61], [4.18, 3.31, 23.15], [1.85, 6.33, 22.69], [5.65, 6.34, 22.15], [0.24, 4.83, 21.53], [4.06, 4.82, 21.26], [1.73, 4.84, 20.74], [2.48, 3.29, 20.37], [0.81, 0.28, 31.05], [4.56, 0.28, 30.7], [5.25, 7.86, 30.52], [3.04, 7.86, 29.72], [0.68, 7.86, 29.32], [1.44, 6.34, 28.85], [5.23, 0.28, 28.36], [2.92, 0.28, 27.89], [3.66, 7.86, 27.42], [1.34, 7.86, 26.98], [5.12, 7.86, 26.49], [5.84, 6.34, 26.02], [3.53, 0.28, 25.53], [1.22, 0.28, 25.1], [1.96, 7.86, 24.6], [5.73, 7.86, 24.14], [3.42, 7.85, 23.64], [4.18, 6.34, 23.15], [1.84, 0.28, 22.77], [5.65, 0.28, 22.18], [0.28, 7.84, 21.68], [4.06, 7.87, 21.36], [1.73, 7.83, 20.69], [2.54, 6.36, 20.35], [0.81, 3.31, 31.05], [4.56, 3.31, 30.7], [5.25, 1.8, 30.52], [3.04, 1.8, 29.72], [0.68, 1.8, 29.32], [1.44, 0.28, 28.85], [5.23, 3.31, 28.36], [2.92, 3.31, 27.89], [3.66, 1.8, 27.42], [1.34, 1.8, 26.98], [5.12, 1.8, 26.49], [5.84, 0.28, 26.02], [3.53, 3.31, 25.52], [1.22, 3.32, 25.07], [1.96, 1.8, 24.6], [5.73, 1.8, 24.14], [3.42, 1.8, 23.63], [4.18, 0.28, 23.17], [1.84, 3.32, 22.69], [5.64, 3.32, 22.15], [0.27, 1.81, 21.69], [4.06, 1.77, 21.35], [1.71, 1.81, 20.72], [2.47, 0.28, 20.67]], "largest_force_eV_per_A": 0.078}, "run_times": ["structure search with the learned potential PET-MAD and D3 (120 atoms): 221 s on 16 vCPUs (AMD EPYC).", "r²SCAN+rVV10 relaxation of a slab in our DFT code, 6 runs (48 to 120 atoms): 136 to 1,268 s each on 16 vCPUs (Intel Xeon).", "r²SCAN+rVV10 single point of a slab in our DFT code, 5 runs (48 to 120 atoms): 46 to 379 s each on 16 vCPUs (Intel Xeon)."]}